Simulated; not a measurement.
{"formula": "Ag3Cr3TiS8", "space_group": "Cm", "property": "band gap and magnetic moments under pressure", "method": {"name": "r²SCAN, from cells of slightly less and more volume with the shape and atoms relaxed, at 0 K", "program": "dft", "known_error": "In our tests of r²SCAN on nine mostly stiff crystals without moments, the gap's dE/d ln V was on average 1.0 eV from the measured one and its dE/dP 7 meV per GPa, though a soft crystal's error per GPa can be many times that, and those tests say nothing of a magnet's slopes."}, "notes": ["The remaining notes are on the crystal's structure and ground state.", "r²SCAN can choose the wrong magnetic order, or give one to a crystal that really has none."], "caution": "Some of these results are doubtful; see the notes after them.", "structure": {"cell": {"a": 12.16, "b": 6.988, "c": 7.892, "beta": 121.06}, "sites": [["Ag", "2a", 0, 0, 0], ["Ag", "2a", 0.2659, 0, 0.072], ["Ag", "2a", 0.5414, 0, 0.9842], ["Cr", "2a", 0.8933, 0, 0.5272], ["Cr", "4b", 0.1446, 0.2517, 0.5314], ["Ti", "2a", 0.4145, 0, 0.5269], ["S", "2a", 0.1245, 0, 0.7179], ["S", "2a", 0.1664, 0, 0.3454], ["S", "2a", 0.6367, 0, 0.7419], ["S", "2a", 0.6651, 0, 0.3412], ["S", "4b", 0.3753, 0.2509, 0.725], ["S", "4b", 0.413, 0.2553, 0.3257]], "relaxed_in": "r²SCAN", "starting_structure": "a calculated one from the Alexandria database"}, "values": {"gap_slope_with_pressure_meV_per_GPa": null, "gap_slope_with_log_volume_eV": null, "least_direct_gap_slope_with_log_volume_eV": 2.35, "log_moment_slope_with_log_volume": 0.32, "hydrostatic_bulk_modulus_GPa": 62.5}, "ground_state": {"method": "r²SCAN", "program": "dft", "energy_above_hull_meV_per_atom": 14, "band_gap_eV": 0.92, "magnetic_order": "antiferromagnetic", "kind_of_order_is_decided_in_this_method": false}, "notes_on_the_results": {"notes": ["With 2% less and more volume (steps of 0.02 in ln V), and the shape and atoms relaxed, in the same magnetic order, the pressure changes by +1.29 and −1.21 GPa, which is a bulk modulus of 62.5 GPa. Each 1% of volume changes a by 0.33%, b by 0.32% and c by 0.66%, and the angles too.", "The r²SCAN gap changes by −40 meV when squeezed and by +7 meV when stretched. Those make no single slope, as the bottom of the conduction bands moves to another k-point when squeezed. The squeezed side alone gives a dE/d ln V of 1.99 eV and the stretched side 0.35, and neither counts as a result.", "The least direct gap changes by −49 meV when squeezed and by +45 meV when stretched, so its dE/d ln V is 2.35 eV and its dE/dP is −37.6 meV per GPa.", "The integral of the spin density's size, which is 0.68 μB per atom, changes by −0.63% when squeezed and by +0.66% when stretched, so d ln m/d ln V is 0.32.", "The remaining notes are on the crystal's structure and ground state.", "The crystal's relaxation began in space group R-3m with 15 atoms in the primitive cell, and didn't keep that symmetry.", "Without a U, the gap in r²SCAN of a compound with moments on an open d shell can be several times too narrow."]}, "run_times": {"this_property": ["r²SCAN relaxation in a fixed cell, 11 runs (30 atoms, 96 k-points, spin-polarised): from 84 s (2 steps) to 6.5 min (6 steps) on 16 vCPUs, summing to 43 min.", "r²SCAN single point with band energies, 3 runs (30 atoms, 96 k-points, spin-polarised): from 67 s (bands at 36 k-points) to 3.1 min (bands at 60 k-points) on 16 vCPUs (AMD EPYC), summing to 6.8 min.", "Together these used 13 vCPU-hours."]}}